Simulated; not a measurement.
{"formula": "RbIO3", "space_group": "R3m", "property": "relaxed structure and formation energy", "method": {"name": "r²SCAN", "program": "our DFT code", "known_error": "On oxides and halides in our tests, it missed measured formation enthalpies by 0.07 eV per atom and volumes by 1% on average. Its competing phases and elements may have used one too. Put on one zero, their energies agreed within 0.13 meV per atom in nine of ten, but about one magnetic run in fifty ended in another state."}, "notes": ["A learned potential took the relaxation's first steps, and DFT finished it. No distortion of lower symmetry was looked for, except any that an order of spins or orbitals brings, so the crystal may be unstable against one.", "The values with spin–orbit coupling rest on a further run, with no atom moved. All the others leave it out. In our tests on six compounds, our DFT code and VASP differed by 0.01 eV per atom on average in the coupling's effect on the formation energy.", "The hull is built from a list of measured and predicted phases of these elements, in the same method. Most of those were relaxed by a learned potential and then loosely by DFT, which in a few left the potential's cell as it was.", "The formation energy is relative to bcc Rb, solid I₂ and O₂ molecules.", "The gap in r²SCAN is typically 20 to 30% too narrow, by our tests.", "With spin–orbit coupling a gap in r²SCAN is usually too narrow, so it needn't be nearer the real one than the gap without."], "structure": {"cell": {"a": 6.404, "c": 7.915}, "sites": [["Rb", "3a", 0, 0, 0], ["I", "3a", 0, 0, 0.4878], ["O", "9b", 0.1445, 0.8555, 0.3796]], "relaxed_in": "r²SCAN", "before_relaxation": {"source": "a calculated one from the Materials Project", "space_group": "R3m", "cell": {"a": 6.375, "c": 7.866}, "sites": [["Rb", "3a", 0, 0, 0], ["I", "3a", 0, 0, 0.4854], ["O", "9b", 0.1449, 0.8551, 0.376]]}}, "values": {"formation_energy_eV_per_atom": -1.006, "energy_above_hull_meV_per_atom": 0, "cohesive_energy_eV_per_atom": 3.11, "band_gap_eV": 3.23, "gap_is_direct": true, "least_direct_gap_eV": 3.23, "density_g_per_cm3": 4.61, "volume_Å3_per_atom": 18.74, "magnetic_order": "none", "formation_energy_with_spin_orbit_eV_per_atom": -0.993, "band_gap_with_spin_orbit_eV": 3.01, "least_direct_gap_with_spin_orbit_eV": 3.01, "dimensions_of_bonding": 3, "is_polar": true, "nearest_neighbours_Å": {"I–O": 1.82, "Rb–O": 3.09}, "neighbours": {"Rb": "12 O (3 at 3.09, 6 at 3.23 and 3 at 3.40 Å) [RbO₁₂ cuboctahedron]", "I": "3 O at 1.82 Å [IO₃ trigonal pyramid]", "O": "1 I at 1.82 Å and 4 Rb (1 at 3.09, 2 at 3.23 and 1 at 3.40 Å)"}, "lowest_mixture_of_other_formulas": [{"formula": "Rb4I2O9", "space_group": "P6_3/mmc", "share_of_atoms": 0.529, "formation_energy_eV_per_atom": -1.1, "structure_is_by_analogy": true}, {"formula": "RbI3O8", "space_group": "P-4", "share_of_atoms": 0.423, "formation_energy_eV_per_atom": -0.536, "structure_is_by_analogy": true}, {"formula": "RbI", "space_group": "Fm-3m", "share_of_atoms": 0.047, "formation_energy_eV_per_atom": -1.728, "structure_is_from": "the Materials Project"}], "energy_above_that_mixture_meV_per_atom": -115}, "measured": ["The measured optical gap is 4 eV, at an unstated temperature, taken here to be of the form with space group R3m (quoted by Wang et al., New Journal of Chemistry, 2023).", "Measured: band gap 4.0 eV (powder).", "Measured: density 4.56 g/cm³.", "Measured: optical gap 4.0 eV (at an unstated temperature).", "Measured on RbIO3 (Pm-3m): volume 18.47 Å³/atom (diffraction)."], "notes_on_the_results": {"notes": ["Another structure of this formula, one built by analogy with a form of KIO₃, in space group R3c, is level with the crystal, and has nearly the same volume.", "The relaxed crystal is itself among the listed phases, one from the Materials Project, and the Materials Project or the COD lists a sample in its space group.", "No moments survive from a start with parallel spins.", "The band gap is direct, at the zone-boundary point k = (0, 0, 1.5). Here k is in the reciprocal axes of the conventional cell."]}, "run_times": {"relaxation_and_ground_state": ["Our DFT code, r²SCAN single point, 3 runs (5 atoms): from 5 s (54 k-points) to 7 s (500 k-points) on 4 vCPUs (AMD EPYC), summing to 19 s.", "Our DFT code, r²SCAN relaxation (5 atoms, 108 k-points, 6 steps): 8 s on 4 vCPUs (AMD EPYC).", "Our DFT code, r²SCAN single point with band energies, 2 runs (5 atoms, 108 k-points): 6 s (bands at 3 k-points) and 10 s (bands at 102 k-points) on 4 vCPUs (AMD EPYC).", "Our DFT code, r²SCAN+SOC single point with band energies (5 atoms, 54 k-points, bands at 8 k-points): 11 s on 4 vCPUs (AMD EPYC).", "Our DFT code, r²SCAN+SOC single point with band energies (5 atoms, 54 k-points, with a search for the band edges over many further k-points): 7 s on 16 vCPUs (AMD EPYC).", "Together these used 5.5 vCPU-minutes."]}}